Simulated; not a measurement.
{"material": "Ni5Ga3", "space_group": "Cmmm (65)", "method": "Plane-wave PAW DFT in our DFT code, on a perfect, fully ordered crystal, which may really be disordered, or stable only at another pressure or temperature. The main method, r²SCAN, relaxed it at 0 K within its space group, and searched its primitive cell for a lower electronic or magnetic state. Its Fermi surface is in r²SCAN, PBEsol, LAK (the meta-GGA of Lebeda, Aschebrock and Kümmel), HSE06 and r²SCAN with spin–orbit coupling, all from that structure and any moments, with no further search. Spin–orbit coupling is left out unless it's named. The interpolated bands were cut into sheets at a row of energies, for a thermal mean at 295 K, and Chambers's formula was summed over the electrons' semiclassical orbits on them, without magnetic breakdown. Except in any section on phonons, the scattering isn't calculated. Every state is assumed to have either the same mean free path λ or the same relaxation time, whose size then cancels from the weak-field Hall coefficient. In r²SCAN, PBEsol, LAK, HSE06 and r²SCAN with spin–orbit coupling the sheets are the program's coarser ones, since the run with the usual ones failed. The Hall tensors for assumed scattering in r²SCAN, PBEsol, LAK, HSE06 and r²SCAN with spin–orbit coupling, at 295 K, and any bands' parts of them, come instead from further runs, in which our own code summed the weak-field limit of Chambers's formula over the sheets' triangles, with no orbits. Those sheets were cut at the usual accuracy, though in PBEsol, LAK, HSE06 and r²SCAN with spin–orbit coupling without the program's optional refinement.", "definitions": "The Hall tensor R is that of E = (R B) × J, and is negative for electrons. Its mean is a third of its trace. The Hall density is 1/|eR|, from that mean, and counts the carriers only for a single round pocket. ρλ is the resistivity times an equal path, and its mean is that of the mean conductivity. The Hall mobility is the size of the mean R over the mean resistivity, so in an anisotropic metal it mixes directions. It's left out where the anisotropy is extreme, or puts it above the mobility for every choice of axes. The ballistic conductance is per area of the named plane. x lies along a, y in the plane of a and b, and z at right angles to both.", "tests": "Our tests, as shares of a Hall tensor's largest component (or of 0.5e-10 m³/C, if that is more), for assumed scattering: in the main method, finer meshes and sheets moved about 4,000 metals' tensors at 0 K by a median 0.3%, about one in 100 by over 10%, and the worst by 56%. Our own sum over the triangles stands in for the orbits where the usual sheets failed, where ρλ differs over tenfold between directions, or where the tensors at 0 and 295 K lie very far apart. In PBEsol, VASP with BoltzTraP2 repeated 131 cells of up to 8 atoms within a median 2.5% for equal paths and 5% for equal times, though a tenth were over about 20% off, and the worst 73%. The finer settings moved the mean transverse magnetoresistance at 100 T nm by a median 0.3% of itself and up to 20%, where it's over 0.001%. HSE06's k-mesh is twice as coarse as the others', and neither it nor the phonons' meshes were tested.", "lab_check": "Our Hall coefficients missed their lab check, which was fixed beforehand for equal paths. In 15 nonmagnetic compounds at room temperature, two of them silicides and none an aluminide, the main method's differed from the measured ones by a median 59%, with one sign wrong, and 5 of 14 elements' signs were wrong too. For equal times the compounds' differed by 57%, with no sign wrong. With the phonons' own scattering they differed by 39%, with no sign wrong, in the 14 that gave a value. Most of the measurements are of films or were read off figures, and three doubtful ones were left out. Other studies of three of our worst misses, which we looked for only afterwards, differ from those used by up to tenfold and lie nearer to ours, so these figures may overstate our errors up to twofold.", "series": ["The Ga–Ni system: Hall coefficients"], "doubts": ["Some of these results are doubtful; see the notes after them."], "with_the_phonons'_scattering": {"method": "The linearised Boltzmann equation was solved at 295 K, at each functional's own 0 K lattice and without spin–orbit coupling, with harmonic phonons and their couplings from density-functional perturbation theory. It leaves out thermal expansion, anharmonicity, defects and all other scattering. The mean free path is ρλ over the resistivity, averaged over three axes.", "by_method": {"r²SCAN": {"Hall_coefficient_1e-10_m3_C": {"field along a": -1.1, "field along b": -2.61, "field along c": 0.367, "mean": -1.11}, "resistivity_uohm_cm": {"along a": 11.4, "along b": 16.5, "along c": 12.9, "mean": 13.3}, "mean_free_path_nm": 9.77, "Hall_mobility_cm2_V_s": 8.4, "cell_lengths_A": [6.679, 7.441, 3.7]}}, "the_resistivity's_lab_check": "This method missed its lab check. At room temperature the main method differed from the measured phonon-limited resistivities of 10 compounds by a factor of 1.6 on average (7 too low). Studies of one compound can differ by 70%. It differed from 16 less certain values, most of which include defects' resistance, by a factor of 1.9 on average (15 too low)."}, "Hall_coefficient_at_295_K_for_assumed_scattering_1e-10_m3_C": {"r²SCAN": {"equal_mean_free_paths": {"field along a": -2.27, "field along b": -3.33, "field along c": -0.596, "mean": -2.06}, "equal_relaxation_times": {"field along a": -0.314, "field along b": -2.15, "field along c": 1.11, "mean": -0.453}}, "PBEsol": {"equal_mean_free_paths": {"field along a": -2.21, "field along b": -3.22, "field along c": -0.446, "mean": -1.96}, "equal_relaxation_times": {"field along a": -0.304, "field along b": -2.1, "field along c": 1.13, "mean": -0.423}}, "LAK": {"equal_mean_free_paths": {"field along a": -2.33, "field along b": -3.78, "field along c": -0.624, "mean": -2.24}, "equal_relaxation_times": {"field along a": -0.401, "field along b": -2.54, "field along c": 1.14, "mean": -0.599}}, "HSE06": {"equal_mean_free_paths": {"field along a": -1.54, "field along b": -3.53, "field along c": -1.74, "mean": -2.27}, "equal_relaxation_times": {"field along a": -0.28, "field along b": -1.93, "field along c": -0.044, "mean": -0.752}}, "r²SCAN with spin–orbit coupling": {"equal_mean_free_paths": {"field along a": -2.23, "field along b": -3.36, "field along c": -0.522, "mean": -2.04}, "equal_relaxation_times": {"field along a": -0.324, "field along b": -2.18, "field along c": 1.15, "mean": -0.452}}}, "its_mean_for_equal_paths": {"sign": "All 5 methods with a value have it negative, though they share that assumption.", "range_across_methods_1e-10_m3_C": 0.31, "as_percent_of_their_mean_size": 15.0}, "from_that_mean": {"r²SCAN": {"sign": "as of electrons", "Hall_density_1e22_per_cm3": 3.03, "Hall_density_per_atom": 0.348, "Hall_mobility_for_each_nm_of_path_cm2_V_s": 1.59}, "PBEsol": {"sign": "as of electrons", "Hall_density_1e22_per_cm3": 3.19, "Hall_density_per_atom": 0.366, "Hall_mobility_for_each_nm_of_path_cm2_V_s": 1.52}, "LAK": {"sign": "as of electrons", "Hall_density_1e22_per_cm3": 2.78, "Hall_density_per_atom": 0.32, "Hall_mobility_for_each_nm_of_path_cm2_V_s": 1.7}, "HSE06": {"sign": "as of electrons", "Hall_density_1e22_per_cm3": 2.75, "Hall_density_per_atom": 0.316, "Hall_mobility_for_each_nm_of_path_cm2_V_s": 1.75}, "r²SCAN with spin–orbit coupling": {"sign": "as of electrons", "Hall_density_1e22_per_cm3": 3.06, "Hall_density_per_atom": 0.352, "Hall_mobility_for_each_nm_of_path_cm2_V_s": 1.56}}, "by_band_in_r²SCAN_for_equal_paths": {"about": "The bands near the Fermi level, upwards in energy, but for those with next to no part. Two that a screw axis sticks together on a face of the zone count as one.", "bands": [{"percent_of_the_conductivity": 0.0, "part_of_the_mean_Hall_coefficient_1e-10_m3_C": 0.009}, {"percent_of_the_conductivity": 73.9, "part_of_the_mean_Hall_coefficient_1e-10_m3_C": -0.519}, {"percent_of_the_conductivity": 26.1, "part_of_the_mean_Hall_coefficient_1e-10_m3_C": -1.55}]}, "magnetoresistance": {"about": "The rise of the resistivity in a field, in % and to no finer than 0.001, for equal paths. It depends only on the field times the path. A mean is over fields and currents along x, y and z. These values have no lab check.", "transverse_mean": {"r²SCAN": {"100 T nm": 1.3, "1000 T nm": 29.0}, "PBEsol": {"100 T nm": 1.3, "1000 T nm": 31.0}, "LAK": {"100 T nm": 1.2, "1000 T nm": 28.0}, "HSE06": {"100 T nm": 1.2, "1000 T nm": 29.0}, "r²SCAN with spin–orbit coupling": {"100 T nm": 1.2, "1000 T nm": 29.0}}, "longitudinal_mean": {"r²SCAN": {"100 T nm": 0.48, "1000 T nm": 12.0}, "PBEsol": {"100 T nm": 0.51, "1000 T nm": 13.0}, "LAK": {"100 T nm": 0.46, "1000 T nm": 12.0}, "HSE06": {"100 T nm": 0.51, "1000 T nm": 13.0}, "r²SCAN with spin–orbit coupling": {"100 T nm": 0.46, "1000 T nm": 12.0}}, "in_r²SCAN_at_100_T_nm": {"field along x": {"current along x": 0.4, "current along y": 1.2, "current along z": 1.1}, "field along y": {"current along x": 1.8, "current along y": 0.62, "current along z": 2.0}, "field along z": {"current along x": 0.65, "current along y": 0.83, "current along z": 0.41}}}, "Fermi_surface": {"r²SCAN": {"rho_lambda_1e-16_ohm_m2": {"along a": 11.1, "along b": 16.5, "along c": 12.5, "mean": 13.0}, "mean_speed_1e5_m_s": 4.38, "ballistic_conductance_1e15_S_m2": {"(001)": 0.589, "(100)": 0.646, "(010)": 0.484, "(110)": 0.571, "(101)": 0.594, "(011)": 0.58, "(111)": 0.582}}, "PBEsol": {"rho_lambda_1e-16_ohm_m2": {"along a": 11.2, "along b": 15.9, "along c": 12.4, "mean": 12.9}, "mean_speed_1e5_m_s": 4.23, "ballistic_conductance_1e15_S_m2": {"(001)": 0.592, "(100)": 0.642, "(010)": 0.498, "(110)": 0.574, "(101)": 0.597, "(011)": 0.585, "(111)": 0.586}}, "LAK": {"rho_lambda_1e-16_ohm_m2": {"along a": 11.0, "along b": 17.4, "along c": 12.7, "mean": 13.2}, "mean_speed_1e5_m_s": 4.32, "ballistic_conductance_1e15_S_m2": {"(001)": 0.58, "(100)": 0.643, "(010)": 0.466, "(110)": 0.561, "(101)": 0.586, "(011)": 0.57, "(111)": 0.573}}, "HSE06": {"rho_lambda_1e-16_ohm_m2": {"along a": 10.5, "along b": 16.2, "along c": 13.6, "mean": 13.0}, "mean_speed_1e5_m_s": 6.05, "ballistic_conductance_1e15_S_m2": {"(001)": 0.55, "(100)": 0.667, "(010)": 0.485, "(110)": 0.586, "(101)": 0.578, "(011)": 0.557, "(111)": 0.569}}, "r²SCAN with spin–orbit coupling": {"rho_lambda_1e-16_ohm_m2": {"along a": 11.1, "along b": 16.5, "along c": 12.6, "mean": 13.0}, "mean_speed_1e5_m_s": 4.35, "ballistic_conductance_1e15_S_m2": {"(001)": 0.586, "(100)": 0.645, "(010)": 0.484, "(110)": 0.569, "(101)": 0.592, "(011)": 0.578, "(111)": 0.58}}}, "at_0_K": {"Hall_coefficient_1e-10_m3_C": {"r²SCAN": {"equal_mean_free_paths": {"field along a": -1.83, "field along b": -2.94, "field along c": -0.159, "mean": -1.64}, "equal_relaxation_times": {"field along a": -0.258, "field along b": -1.99, "field along c": 1.18, "mean": -0.354}}}, "largest_change_of_a_component_with_finer_meshes_and_sheets_in_r²SCAN": {"equal_mean_free_paths": {"1e-10_m3_C": 0.003, "percent_of_the_largest_component": 0.1}, "equal_relaxation_times": {"1e-10_m3_C": 0.004, "percent_of_the_largest_component": 0.2}}}, "copper_calculated_likewise": {"Hall_coefficient_at_295_K_1e-10_m3_C": {"with_the_phonons'_scattering": {"r²SCAN": -0.399, "PBEsol": -0.389, "RPBE": -0.477}, "equal_mean_free_paths": {"r²SCAN": -0.357, "PBEsol": -0.358, "LAK": -0.35, "HSE06": -0.375}, "equal_relaxation_times": {"r²SCAN": -0.452, "PBEsol": -0.453, "LAK": -0.444, "HSE06": -0.472}}, "transverse_magnetoresistance_at_100_T_nm_percent": {"r²SCAN": 0.027, "PBEsol": 0.027, "LAK": 0.027, "HSE06": 0.028}}, "structure_in_r²SCAN": {"conventional_cell": {"lengths_A": [6.6791, 7.4411, 3.6999], "angles_deg": [90.0, 90.0, 90.0]}, "primitive_vectors_A": [[3.3396, -3.7205, 0.0], [3.3396, 3.7205, 0.0], [0.0, 0.0, 3.6999]], "fractional_sites": [["Ni", 0.0, 0.0, 0.0], ["Ni", 0.0, 0.5, 0.0], ["Ni", 0.5, 0.0, 0.0], ["Ni", 0.2749, 0.2749, 0.5], ["Ni", 0.7251, 0.7251, 0.5], ["Ga", 0.5, 0.5, 0.0], ["Ga", 0.781, 0.219, 0.5], ["Ga", 0.219, 0.781, 0.5]]}, "notes_on_the_results": {"doubts": ["In HSE06 the program warned of a possible lower state, with a gap or unpaired spins, though true metals can get that warning too. None was searched for.", "For a field along at least one axis, the Hall coefficient's sign depends on the scattering."]}, "run_times": ["r²SCAN relaxation of the crystal, with a search for lower electronic states, in our DFT code (8 atoms): 156 s on 32 vCPUs (AMD EPYC 9755).", "r²SCAN Fermi sheets at 295 K, with their orbits in a magnetic field, in our DFT code, in which at least one calculation stopped for want of memory: 89 s on 16 vCPUs (Intel Xeon).", "r²SCAN Fermi sheets at 295 K, with their orbits in a magnetic field, in our DFT code (8 atoms): 59 s on 16 vCPUs (AMD EPYC).", "r²SCAN Fermi sheets at 0 K, with their orbits in a magnetic field, in our DFT code, 2 runs (8 atoms): 32 to 55 s each on 16 vCPUs (AMD EPYC 9R45, Intel Xeon).", "PBEsol Fermi sheets at 295 K, with their orbits in a magnetic field, in our DFT code, in which at least one calculation stopped for want of memory: 49 s on 16 vCPUs (AMD EPYC).", "PBEsol Fermi sheets at 295 K, with their orbits in a magnetic field, in our DFT code (8 atoms): 72 s on 16 vCPUs (Intel Xeon).", "LAK Fermi sheets at 295 K, with their orbits in a magnetic field, in our DFT code, in which at least one calculation stopped for want of memory: 74 s on 16 vCPUs (AMD EPYC).", "LAK Fermi sheets at 295 K, with their orbits in a magnetic field, in our DFT code (8 atoms): 24 s on 16 vCPUs (AMD EPYC 9R45).", "HSE06 Fermi sheets at 295 K, with their orbits in a magnetic field, in our DFT code, in which at least one calculation stopped for want of memory: 173 s on 16 vCPUs (Intel Xeon).", "HSE06 Fermi sheets at 295 K, with their orbits in a magnetic field, in our DFT code (8 atoms): 42 s on 16 vCPUs (Intel Xeon).", "r²SCAN with spin–orbit coupling Fermi sheets at 295 K, with their orbits in a magnetic field, in our DFT code, in which at least one calculation stopped for want of memory: 437 s on 16 vCPUs (AMD EPYC 9755).", "r²SCAN with spin–orbit coupling Fermi sheets at 295 K, with their orbits in a magnetic field, in our DFT code (8 atoms): 116 s on 16 vCPUs (Intel Xeon).", "r²SCAN phonons and their Hall coefficient, in our DFT code (8 atoms): 1,746 s on 32 vCPUs (AMD EPYC).", "r²SCAN Fermi sheets at 295 K, for the sum over their triangles, in our DFT code (8 atoms): 122 s on 16 vCPUs (AMD EPYC).", "PBEsol Fermi sheets at 295 K, for the sum over their triangles, in our DFT code (8 atoms): 84 s on 16 vCPUs (Intel Xeon).", "LAK Fermi sheets at 295 K, for the sum over their triangles, in our DFT code (8 atoms): 59 s on 16 vCPUs (Intel Xeon).", "HSE06 Fermi sheets at 295 K, for the sum over their triangles, in our DFT code (8 atoms): 197 s on 16 vCPUs (Intel Xeon).", "r²SCAN with spin–orbit coupling Fermi sheets at 295 K, for the sum over their triangles, in our DFT code (8 atoms): 90 s on 16 vCPUs (AMD EPYC)."]}